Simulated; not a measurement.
{"formula": "LaMn4Si2", "space_group": "P4_2/mnm", "property": "relaxed structure and formation energy", "method": {"name": "r²SCAN", "program": "dft", "known_error": "On magnetic metals in our tests, it missed measured formation enthalpies by 0.08 eV per atom and volumes by 2% on average. Its competing phases and elements may have used any of our builds. Put on one zero, their energies agreed within 0.13 meV per atom in nine of ten, but about one magnetic run in fifty ended in another state."}, "notes": ["The hull is built from a list of measured and predicted phases of these elements, in the same method. Most of those were relaxed by a learned potential and then loosely by DFT, which in a few left the potential's cell as it was.", "In our tests the cohesive energies of 22 transition metals missed by 0.4 eV per atom on average, and a compound carries its elements' errors in proportion.", "The states at the Fermi level are averaged over about 0.1 eV.", "The formation energy is relative to double hcp La, antiferromagnetic δ-Mn (lower in r²SCAN than its usual form) and diamond Si.", "r²SCAN can give a metal moments that are too large, or that the real one lacks, and can choose the wrong order.", "r²SCAN's large moments on Mn made several metals' volumes over 5% too large in our tests."], "values": {"formation_energy_eV_per_atom": -0.442, "energy_above_hull_meV_per_atom": 8, "cohesive_energy_eV_per_atom": 4.18, "band_gap_eV": 0.0, "states_at_fermi_level_per_eV_per_atom": 0.42, "unenhanced_sommerfeld_coefficient_mJ_per_K2_per_mol_of_atoms": 1.0, "density_g_per_cm3": 5.66, "volume_Å3_per_atom": 17.39, "magnetic_order": "antiferromagnetic", "kind_of_order_is_decided_in_this_method": true, "net_moment_μB_per_formula_unit": 0.0, "dimensions_of_bonding": 3, "is_polar": false, "nearest_neighbours_Å": {"Mn–Si": 2.56, "La–Si": 3.1}, "neighbours": {"La": "6 Si (4 at 3.10 and 2 at 3.16 Å), 12 Mn (8 at 3.42 and 4 at 3.47 Å) and 2 La at 3.94 Å", "Mn": "3 Si (2 at 2.56 and 1 at 2.58 Å), 6 Mn (5 at 2.78 and 1 at 2.89 Å) and 3 La (2 at 3.42 and 1 at 3.47 Å)", "Si": "6 Mn (4 at 2.56 and 2 at 2.58 Å) and 3 La (2 at 3.10 and 1 at 3.16 Å)"}, "shortest_distances_of_other_pairs_Å": {"Si–Si": 3.94}, "lowest_mixture_of_other_formulas": [{"formula": "LaMn2Si2", "space_group": "I4/mmm", "share_of_atoms": 0.714, "formation_energy_eV_per_atom": -0.631, "structure_is_from": "the Materials Project"}, {"formula": "Mn", "share_of_atoms": 0.286}], "energy_above_that_mixture_meV_per_atom": 8}, "structure": {"cell": {"a": 7.861, "c": 3.941}, "sites": [["La", "2a", 0, 0, 0], ["Mn", "8i", 0.1544, 0.5859, 0], ["Si", "4f", 0.2846, 0.2846, 0]], "relaxed_in": "r²SCAN", "before_relaxation": {"source": "a guess, made by putting other elements into a known structure and scaling its cell", "space_group": "P4_2/mnm", "cell": {"a": 7.47, "c": 4.185}, "sites": [["La", "2a", 0, 0, 0], ["Mn", "8i", 0.1574, 0.5934, 0], ["Si", "4f", 0.2903, 0.2903, 0]]}}, "notes_on_the_results": {"notes": ["DFT reaches this structure both by itself and after a learned potential has taken the relaxation's first steps. No distortion of lower symmetry was looked for, except any that an order of spins or orbitals brings, so the crystal may be unstable against one.", "Another structure of this formula, one from Alexandria in space group Cmmm, lies 33 meV per atom above the crystal."]}, "run_times": {"relaxation_and_ground_state": ["The learned potential PET-OMat, first guess at the structure, which DFT may not use (14 atoms): 10 s on 4 vCPUs (AMD EPYC).", "r²SCAN single point, 4 runs (14 atoms, spin-polarised): from 24 s (54 k-points) to 28 s (192 k-points, light settings) on 4 vCPUs (Intel Xeon), summing to 1.7 min.", "r²SCAN single point, 38 runs (spin-polarised): from 5 s to 40 s (both of those: 14 atoms, 160 k-points, light settings) on 16 vCPUs, summing to 13 min.", "r²SCAN relaxation, 6 runs (spin-polarised): from 7 s (14 atoms, 72 k-points, 6 steps) to 56 s (28 atoms, 80 k-points, 6 steps) on 16 vCPUs, summing to 2.2 min.", "r²SCAN single point with band energies (14 atoms, 350 k-points, bands at 166 k-points, spin-polarised): 22 s on 16 vCPUs (AMD EPYC).", "Together these used 4.3 vCPU-hours."]}}